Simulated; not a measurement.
{"formula": "CaZn2F6", "space_group": "P-31m", "property": "relaxed structure and formation energy", "method": {"name": "r²SCAN", "program": "dft", "known_error": "On oxides and halides in our tests, it missed measured formation enthalpies by 0.07 eV per atom and volumes by 1% on average. Its competing phases and elements may have used any of our builds. Put on one zero, their energies agreed within 0.13 meV per atom in nine of ten, but about one magnetic run in fifty ended in another state."}, "notes": ["A learned potential took the relaxation's first steps, and DFT finished it. No distortion of lower symmetry was looked for, except any that an order of spins or orbitals brings, so the crystal may be unstable against one.", "The hull is built from a list of measured and predicted phases of these elements, in the same method. Most of those were relaxed by a learned potential and then loosely by DFT, which in a few left the potential's cell as it was.", "The formation energy is relative to fcc Ca, hcp Zn and F₂ molecules.", "Our list of phases has no other structure of this formula, so none was compared.", "The gap of a halide in r²SCAN is typically 25 to 35% too narrow, by our tests."], "structure": {"cell": {"a": 5.25, "c": 4.883}, "sites": [["Ca", "1a", 0, 0, 0], ["Zn", "2d", "1/3", "2/3", 0.5], ["F", "6k", 0.3516, 0, 0.2746]], "relaxed_in": "r²SCAN", "before_relaxation": {"source": "a calculated one from the Alexandria database", "space_group": "P-31m", "cell": {"a": 5.35, "c": 4.933}, "sites": [["Ca", "1a", 0, 0, 0], ["Zn", "2d", "1/3", "2/3", 0.5], ["F", "6k", 0.3502, 0, 0.2739]]}}, "values": {"formation_energy_eV_per_atom": -3.125, "energy_above_hull_meV_per_atom": 17, "cohesive_energy_eV_per_atom": 4.27, "band_gap_eV": 5.48, "gap_is_direct": false, "least_direct_gap_eV": 5.74, "density_g_per_cm3": 4.06, "volume_Å3_per_atom": 12.95, "magnetic_order": "none", "dimensions_of_bonding": 3, "is_polar": false, "nearest_neighbours_Å": {"Zn–F": 2.03, "Ca–F": 2.28}, "neighbours": {"Ca": "6 F at 2.28 Å [CaF₆ octahedron]", "Zn": "6 F at 2.03 Å [ZnF₆ octahedron, angles 83 to 93°]", "F": "2 Zn at 2.03 Å (97° apart) and 1 Ca at 2.28 Å"}, "shortest_distances_of_other_pairs_Å": {"Zn–Zn": 3.03, "Ca–Zn": 3.89}, "lowest_mixture_of_other_formulas": [{"formula": "ZnF2", "space_group": "P4_2/mnm", "share_of_atoms": 0.667, "formation_energy_eV_per_atom": -2.591, "structure_is_from": "the Materials Project"}, {"formula": "CaF2", "space_group": "Fm-3m", "share_of_atoms": 0.333, "formation_energy_eV_per_atom": -4.245, "structure_is_from": "the Materials Project"}], "energy_above_that_mixture_meV_per_atom": 17}, "notes_on_the_results": {"notes": ["Through its 6 F, Ca shares corners with 12 Zn. Through its 6 F, Zn shares edges with 3 Zn, and corners with 6 Ca.", "The relaxed crystal is itself among the listed phases, one from Alexandria.", "No moments survive from a start with parallel spins.", "The band gap is indirect, from a point near k = (0.66, −0.33, 0.1) to Γ. The least direct gap lies at Γ. Here k is in the reciprocal axes of the conventional cell."]}, "run_times": {"relaxation_and_ground_state": ["The learned potential PET-MAD, first guess at the structure, which DFT may not use (9 atoms): 13 s on 4 vCPUs (AMD EPYC).", "r²SCAN single point, 2 runs (9 atoms): 6 s (96 k-points, spin-polarised) and 9 s (392 k-points) on 4 vCPUs (AMD EPYC).", "r²SCAN relaxation (9 atoms, 96 k-points, 5 steps): 6 s on 4 vCPUs (AMD EPYC).", "r²SCAN single point with band energies, 3 runs (9 atoms, 96 k-points): from 4 s (bands at 12 k-points) to 7 s (bands at 82 k-points) on 4 vCPUs (AMD EPYC), summing to 17 s.", "Together these used 3.4 vCPU-minutes."]}}